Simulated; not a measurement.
{"formula": "Pd7GaP2Te2", "space_group": "I4/mmm", "property": "plasma frequency and Fermi velocity", "method": {"name": "r²SCAN", "program": "The DFT code and BoltzTraP2 26.3.1", "known_error": "In our tests on 28 metals, its plasma frequencies missed the measured ones by 13% in the median and were mostly too high, most of all in the magnets Fe and FeSn, at 1.7 and 2.6 times the measured."}, "notes": ["BoltzTraP2 interpolated the bands from 245 irreducible k-points. The sums over the Fermi surface are at 300 K, without spin–orbit coupling. The plasma frequency is Drude's, unscreened. All electrons are taken to have one mean free path λ, which isn't calculated. Correlations that make electrons heavier are left out."], "values": {"plasma_frequency_eV": 4.83, "rms_fermi_velocity_1e5_m_per_s": 7.83, "resistivity_times_mean_free_path_1e-16_ohm_m2": 18.1, "lowest_plasma_frequency_eV": 1.73, "highest_plasma_frequency_eV": 5.78, "resistivity_times_mean_free_path_along_best_axis_1e-16_ohm_m2": 13.2, "resistivity_times_mean_free_path_along_worst_axis_1e-16_ohm_m2": 70.2}, "structure": {"cell": {"a": 3.908, "c": 28.366}, "sites": [["Pd", "2a", 0, 0, 0], ["Pd", "4e", 0, 0, 0.1971], ["Pd", "8g", 0, 0.5, 0.0704], ["Ga", "2b", 0, 0, 0.5], ["P", "4e", 0, 0, 0.1156], ["Te", "4e", 0, 0, 0.2932]], "relaxed_in": "r²SCAN", "starting_structure": "a calculated one from the Alexandria database"}, "ground_state": {"method": "r²SCAN", "program": "dft", "energy_above_hull_meV_per_atom": 48, "magnetic_order": "none"}, "notes_on_the_results": {"notes": ["The plasma frequency is 5.78 eV in the ab plane and 1.73 along c, with a root mean square of 4.83. On their own k-mesh, these sums have 0.26 states per eV and atom at the Fermi level.", "The resistivity times λ is 13.2 × 10⁻¹⁶ Ω m² in the ab plane and 70.2 along c, with a harmonic mean of 18.1."]}, "run_times": {"this_property": ["r²SCAN single point with band energies (12 atoms, 200 k-points, bands at 45 k-points): 18 s on 4 vCPUs (AMD EPYC).", "r²SCAN single point with band energies, 4 runs (12 atoms, 200 k-points): from 11 s (bands at 119 k-points) to 22 s (bands at 245 k-points) on 16 vCPUs (AMD EPYC), summing to 72 s.", "BoltzTraP2, band interpolation and Boltzmann transport, 3 runs (12 atoms, 9 bands): from 10 s (45 irreducible k-points) to 12 s (245 irreducible k-points) on 4 vCPUs (AMD EPYC), summing to 33 s.", "Together these used 23 vCPU-minutes."]}}